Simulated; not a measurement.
{"formula": "GdAgSe2", "space_group": "I4_1md", "property": "orbital make-up of the electronic states", "method": {"name": "r²SCAN+rVV10, with Löwdin's projections of the states", "program": "our DFT code", "known_error": "In our tests on 61 crystals, our DFT code and VASP agreed within 0.05 eV on a centre and 1 point on a share nine times in ten, but another choice of orbitals often changes a share by 10 to 60% of itself, and typically moves a centre by 0.1 eV, or by 0.3 for an early metal's d and 0.7 for a metal's p."}, "notes": ["Our DFT code projects the states on free atoms' orbitals, made orthogonal by Löwdin's method, and our own script averages over energy, so counts and shares are approximate.", "A shell's centre is the mean energy of the middle 80% of its filled states, over all its element's atoms, and its marks are the means around their 10% and 90% points. Its count includes its share of the bonds, so a formally empty shell has one too.", "r²SCAN puts Gd's filled 4f states about 3 eV too high, and its empty ones too low.", "Energies are from the valence-band top, and states are counted down to −12 eV, or −17 for Gd 5d and Se 4p. A shell may have gaps between its marks, so its centre is a mean and needn't be a level. Weight in a distant band can pull a mark far out, and the centre too.", "The shares of the highest filled and the lowest empty state are means over any states that are degenerate with them. Those within 0.3 eV can differ, since a flatter band nearby can outweigh that state.", "The rest of the states lies in shells that aren't named, such as most elements' outer s, or in no orbital, as between the atoms. At the lowest empty state it is so large that the named shells are a poor description. Most metals' empty p shells aren't projected on, so their neighbours' counts and shares take in part of that weight.", "The d shell of Gd is wide enough to take in part of the neighbours' states, so its weight in the filled states can be too high.", "These states are calculated without spin–orbit coupling, which would split Gd 4f and Se 4p.", "The remaining notes are on the crystal's structure and ground state.", "r²SCAN+rVV10 can choose the wrong magnetic order, or give one to a crystal that really has none."], "caution": "The crystal's structure or ground state is in some doubt; see the notes after the results.", "values": {"filled_shells": {"Ag 4d": {"electrons_per_atom": 9.9, "centre_eV": -3.83, "lower_mark_eV": -4.7, "upper_mark_eV": -2.3}, "Gd 5d": {"electrons_per_atom": 1.8, "centre_eV": null, "lower_mark_eV": null, "upper_mark_eV": -2.1}, "Gd 4f": {"electrons_per_atom": 7.1, "centre_eV": -5.63, "lower_mark_eV": -5.7, "upper_mark_eV": -5.6}, "Se 4p": {"electrons_per_atom": 4.7, "centre_eV": -3.21, "lower_mark_eV": -4.9, "upper_mark_eV": -1.4}}, "shares_within_0.3_eV_of_the_valence_band_top_percent": {"Se 4p": 69, "Ag 4d": 24, "Gd 5d": 3, "Gd 4f": 1, "the rest": 2}, "shares_within_0.3_eV_of_the_conduction_band_bottom_percent": {"Gd 4f": 48, "Gd 5d": 39, "Se 4p": 4, "Ag 4d": 1, "the rest": 8}, "shares_of_the_highest_filled_state_percent": {"Se 4p": 72, "Ag 4d": 24, "Gd 5d": 2, "Gd 4f": 1, "the rest": 1}, "shares_of_the_lowest_empty_state_percent": {"Gd 5d": 10, "Se 4p": 1, "Gd 4f": 1, "the rest": 89}}, "structure": {"cell": {"a": 5.7, "c": 12.107}, "sites": [["Ag", "4a", 0, 0, 0], ["Gd", "4a", 0, 0, 0.4749], ["Se", "4a", 0, 0, 0.2359], ["Se", "4a", 0, 0, 0.712]], "relaxed_in": "r²SCAN+rVV10", "starting_structure": "a calculated one from the Materials Project"}, "ground_state": {"method": "r²SCAN+rVV10", "program": "our DFT code", "energy_above_hull_meV_per_atom": 38, "magnetic_order": "antiferromagnetic"}, "notes_on_the_results": {"notes": ["Part of Gd 5d lies far down, among the s bands, which pull its lower mark down to −12.6 eV, and can pull its centre too, which comes out at −4.42 eV, so neither is given as a value.", "The remaining notes are on the crystal's structure and ground state.", "The crystal lies 38 meV per atom above another structure of this formula, one from Alexandria in space group P-42_1m.", "At its size, the gap in r²SCAN+rVV10 is typically 20 to 40% too narrow, by our tests, and can be under half the real one."]}, "run_times": {"this_property": ["Our DFT code, r²SCAN+rVV10 single point with density of states (16 atoms, 100 k-points, 567-point k-mesh for the density of states, spin-polarised): 3.6 min on 16 vCPUs (AMD EPYC)."]}}